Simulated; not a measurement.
{"film": "amorphous Ga–Zn oxide (Ga:Zn = 5:1)", "defect": "one added H", "method": "Plane-wave PAW DFT in VASP 6.6.1, with the potentials In_d, Ga_d_GW, Zn, O and H, at 450 eV, in a periodic amorphous cell of about 72 metal atoms, made self-consistent at the one k-point (¼, ¼, ¼). Each run begins with a rough one in PBEsol, which in a charged cell gives a BRMIX warning, as it starts from neutral atoms. Every run is a single point at a structure that r²SCAN relaxed in our DFT code, in a cell that a learned potential had quenched. A defect's structure is a minimum from a search about one site. It needn't be the lowest there, nor its charge the stable one. The cell has one defect for about 100 O, and a uniform background cancels any charge. Its O are matched to the perfect film's by the least movement, which also names any vacant site, and a distance from the defect is from the nearest of that site and its H. r²SCAN and LAK are meta-GGAs, and HSE06 is a screened hybrid. A shift is a core electron's binding energy, as XPS sees it, less its element's mean in the perfect cell. An initial-state shift has no hole, and is that of the depth of r²SCAN's 1s level, for the metals too. A shift with the hole comes from the cost in total energy of taking an electron from one atom's O 1s, In 3d, Ga 2p or Zn 2p shell and out of the cell, while the valence electrons relax, without spin, and the atoms and the other core electrons are held. That cost less the 1s level's depth is set against its mean over eight O, or two atoms of that metal, drawn at random from the perfect cell, and the difference is added to the initial-state shift. A defect's cell is aligned with the perfect one on the levels of the half of the atoms that lie furthest from the defect. The atoms described are any hydroxyl's O, the nearest metal to any H on metal and, where electrons are trapped, the nearby metal or pair of metals whose spheres gain most s electrons in r²SCAN. Beside an H, those must also match the metals that hold the electrons in our DFT code. If that leaves no O or no metal, the most changed one is added, which is that within 4 Å whose 1s level the defect moves most, up or down. In, Ga and Zn count as bonded to O within 2.65, 2.35 and 2.5 Å, and to H within 2.45, 2.2 and 2.25, and H to O within 1.3.", "film's_making": "The film is modelled by 8 cubic, periodic and stoichiometric cells of 174 atoms, with no surface and no hydrogen of their own. A learned potential cooled each from a melt, at 10 K/ps from 1,900 to 700 K, at no pressure. r²SCAN relaxed the cells to zero pressure, though a cube keeps a shear stress of about 1 GPa, and aged them: it put a vacancy (neutral, and +2) or a proton at each O, or a hydride beside each metal atom, relaxed, undid that and relaxed again, and kept any form that was over 0.04 eV lower with no O–O or metal–metal bond. A wider search can still find lower ones. A sputtered or ALD film isn't made so, and its structure may differ.", "known_errors": "An initial-state shift can have the wrong sign beside a defect: in our first 450 or so defects, r²SCAN's hole added 0.4 to 1.0 eV at a hydroxyl, and took 0.3 to 1.0 eV from a metal with trapped electrons, 0.2 ± 0.1 from a hydride's metal and 0.1 ± 0.2 from an O beside a vacancy. Beside a charged defect that was alone, with no free carriers, the shifts would be roughly 0.2 eV higher for each positive charge and lower for each negative one, which can be 100% of them, and that isn't added. The few drawn atoms leave the zero of the shifts with a hole unsure by about 0.04 eV, or 8% of a shift of 0.5 eV. In five defects' cells, a cutoff of 600 eV or four k-points moved r²SCAN's shifts by at most 0.01 eV, or 2% of their mean size. Between gases, such shifts were within about 5% of those of PySCF with all electrons, though each metal had only two or three gases. No larger cell was tried, and no second code has repeated a film.", "lab_check": "Against hydroxyls' measured O 1s shifts in eight crystalline hydroxides and oxyhydroxides, r²SCAN's were 14% (0.16 eV) off on average, mostly too small, which passes our bar of 25%. LAK's and HSE06's were 12% off. In amorphous InGaZnO₄, ZnGa₂O₄ and ZnAl₂O₄, seven separations of O 1s from a metal's line, less the same in that metal's own oxide, were 92% (0.23 eV) off in r²SCAN, which misses that bar, though the sources themselves scatter by 0.1 to 0.3 eV. The shifts of metal–metal bonds in GaSe and InSe had the right sign and were 33% too small, but are too few for a test. No shift at a vacancy or a hydride was checked.", "series": "XPS shifts: added H atoms in amorphous Ga–Zn oxide (Ga:Zn = 5:1)", "cell": {"name": "cell 4, site 130", "atoms_with_no_defect": "Ga60 Zn12 O102", "side_Å": 12.78, "film's_density_g/cm³": 5.2}, "charge": "−1", "hydrogen_is": "H on metal", "atoms_within_4_Å_of_the_defect_or_described_below,_by_their_numbers_in_this_cell,_xyz_in_Å": "H 174: 0.00 0.00 0.00; Ga 3: 0.02 -0.96 -1.23; O 111: 2.27 0.58 -0.08; Ga 55: -1.25 1.66 -1.51; O 117: -1.17 -2.25 -0.54; O 130: -0.74 0.22 -2.50; O 137: -0.57 0.93 2.38; Ga 34: 1.51 2.23 0.23; Ga 39: -1.60 -1.97 1.25; Zn 61: 2.53 -1.05 0.84; O 145: 0.07 2.76 -0.82; O 151: -2.51 1.60 -0.18; O 141: -2.63 -0.48 1.41; O 156: -0.11 -1.92 2.36; Ga 49: -2.16 1.45 1.64; O 131: 1.23 -2.14 -1.96; O 123: 1.85 -2.79 0.60; Ga 9: -0.21 -0.65 3.72; O 171: 1.56 2.84 1.98; Ga 50: 0.67 1.93 3.31", "about_this_form": ["This form came from a search for H on metal, which usually isn't the lowest at this charge: in r²SCAN a hydroxyl beside a metal–metal bond is often lower."], "atoms": [{"line": "O 1s of atom 171", "is": "the most changed O within 4 Å", "neighbours_(and_how_many_O_each_metal_has)": "Ga at 1.84 Å (4 O), Ga at 1.85 Å (4 O), Ga at 1.92 Å (5 O)", "from_the_defect_Å": 3.8, "in_the_perfect_film": "Ga at 1.83 Å (4 O), Ga at 1.90 Å (5 O), Ga at 1.95 Å (5 O)", "moved_from_there_Å": 0.23, "initial-state_shift_in_r²SCAN_eV": 0.71, "of_which_the_change_from_the_perfect_film_eV": 0.65, "shift_with_the_hole_eV": {"r²SCAN": 0.8, "LAK": 0.81, "HSE06": 0.83}}, {"line": "Ga 2p of atom 3", "is": "the nearest metal to an H on metal", "neighbours": "O at 1.85, 1.88 and 1.89 Å; H at 1.56 Å; nearest metal Ga at 2.92 Å", "from_the_defect_Å": 1.56, "in_the_perfect_film": "O at 1.81, 1.84, 1.85 and 1.87 Å; nearest metal Zn at 2.98 Å", "moved_from_there_Å": 0.44, "initial-state_shift_in_r²SCAN_eV": 0.29, "of_which_the_change_from_the_perfect_film_eV": 0.28, "shift_with_the_hole_eV": {"r²SCAN": 0.17, "LAK": 0.16, "HSE06": 0.16}}], "other_atoms_within_4_Å": {"columns": "the atom (and its neighbours), its distance from the defect in Å, its initial-state shift in r²SCAN, and the change in that from the perfect film, in eV", "rows": ["O 111 (Ga2Zn) 2.35 0.01 -0.16", "Ga 55 (4 O, was 5 O) 2.57 0.30 0.56", "O 117 (Ga3) 2.59 0.26 -0.11", "O 130 (Ga3) 2.62 0.54 0.61", "O 137 (Ga3) 2.62 -0.40 -0.15", "Ga 34 (4 O, was 5 O) 2.71 0.63 0.54", "Ga 39 (4 O) 2.83 -0.09 0.07", "Zn 61 (3 O) 2.86 0.70 0.23", "O 145 (Ga2Zn2) 2.88 0.77 0.64", "O 151 (Ga3) 2.98 -0.08 0.49", "O 141 (Ga3) 3.02 -0.29 -0.07", "O 156 (Ga3) 3.04 -0.01 -0.04", "Ga 49 (5 O) 3.08 -0.07 -0.07", "O 131 (Ga3) 3.15 0.30 0.05", "O 123 (Ga2Zn) 3.40 -0.03 0.23", "Ga 9 (5 O, was 4 O) 3.79 -0.14 -0.15", "Ga 50 (4 O) 3.89 -0.10 -0.07"]}, "initial-state_shifts_in_r²SCAN_of_the_cell's_102_O": {"mean_change_from_the_perfect_film_of_the_11_within_4_Å_eV": 0.19, "greatest_eV": {"here": 1.04, "at_the_same_sites_in_the_perfect_film": 0.96}, "number_over_+0.8_eV": {"here": 2, "at_the_same_sites_in_the_perfect_film": 2}}, "rough_addition_to_the_shifts_beside_the_defect_if_it_were_alone,_with_no_background_or_free_carriers,_as_a_point_charge_in_the_film's_calculated_static_permittivity_eV": -0.24, "mean_seconds_for_one_hole_on_16_vCPUs,_with_the_last_two_starting_from_r²SCAN's_orbitals": {"the start in PBEsol": 258, "r²SCAN": 344, "LAK": 348, "HSE06": 2847}, "run_times": ["r²SCAN ground state, with core levels and field gradients, in VASP, 2 runs (174 to 175 atoms): 527 to 609 s each on 16 vCPUs (AMD EPYC, Intel Xeon).", "single points with a core hole in r²SCAN, then LAK, then HSE06, in VASP, 2 runs (175 atoms): 3,401 to 4,192 s each on 16 vCPUs (AMD EPYC, Intel Xeon).", "LAK ground state, with core levels and field gradients, in VASP (175 atoms): 724 s on 16 vCPUs (AMD EPYC).", "HSE06 ground state, with core levels and field gradients, in VASP (175 atoms): 5,177 s on 16 vCPUs (AMD EPYC)."]}